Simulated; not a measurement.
{"formula": "CaB4O7", "space_group": "Pmn2_1", "property": "point defect", "of": {"defect": "interstitial H"}, "method": {"name": "DD-RSH-CAM supercell at one k-point, with the atoms held where r²SCAN left them after a search in PBEsol, and corrected for its size", "program": "VASP 6.6.1, with our DFT code for the band gap and the permittivities, and pydefect 0.10.1 for the correction", "known_error": "Hydrogen's levels were 0.13 eV from measured ones on average in eight semiconductors, though in wide gaps it came out deep where a shallow state is also seen."}, "notes": ["Charges from +1 to −1 were calculated, in a supercell of 120 atoms whose images lie 9.5 Å apart. There, at one mean-value k-point, away from Γ, VASP relaxed eleven defect structures with PBEsol, and then, with r²SCAN, the best at each charge that the defect held. A relaxation stops, often at its first step in the second functional, once it is predicted to gain under 4 meV more in the first or 8 meV in the second, and that gain is counted. One that runs out of steps may have up to 50 meV left. The size correction (after Kumagai and Oba) uses a static permittivity of 9.9 to 13.5 by axis.", "Only its likeliest places were calculated, so a lower one may have been missed. Only the nearest neighbours are listed, so longer bonds may be left out.", "In our tests on nine oxides of Zn, Cd or main-group metals, DD-RSH-CAM's gap was always wider than the measured one, by 0.7 eV on average. So this gap may be too wide, and levels may lie nearer one edge or both than is given.", "The remaining notes are on the crystal's structure and ground state.", "A real form can lie above another if it is made at high pressure or temperature. DFT can also misrank two forms, as r²SCAN puts rutile above anatase, and hcp Co above bcc.", "The gap in r²SCAN is typically 20 to 30% too narrow, by our tests."], "caution": "The crystal's structure or ground state is in some doubt; see the notes after the results.", "structure": {"cell": {"a": 10.583, "b": 4.367, "c": 4.192}, "sites": [["Ca", "2a", 0, 0.1955, 0], ["B", "4b", 0.1206, 0.6731, 0.4933], ["B", "4b", 0.2493, 0.8218, 0.0164], ["O", "2a", 0, 0.7831, 0.6033], ["O", "4b", 0.1336, 0.7229, 0.1529], ["O", "4b", 0.1378, 0.3522, 0.5704], ["O", "4b", 0.2251, 0.8629, 0.6571]], "relaxed_in": "r²SCAN", "starting_structure": "a calculated one from the Materials Project"}, "values": {"host_band_gap_eV": 11.03, "stable_charges": [1, -1], "transition_levels": [{"charges": "+1/-1", "above_valence_band_eV": 6.33, "below_conduction_band_eV": 4.71}]}, "ground_state": {"method": "r²SCAN", "program": "our DFT code", "energy_above_hull_meV_per_atom": 6, "magnetic_order": "none"}, "notes_on_the_results": {"notes": ["VASP then ran DD-RSH-CAM on three of the defect's structures and on the perfect cell, with the atoms held. Those are the states that were stable in r²SCAN or might become so, and the hybrid hasn't tested any other charge. The valence-band top is the perfect cell's highest level, moved by r²SCAN's step from its k-point to the true top, and the gap of 11.0 eV is DD-RSH-CAM's by our DFT code. DD-RSH-CAM's share of exact exchange falls from 100% at short range to 33% at long range, which is the inverse of the crystal's electronic permittivity, and is half way between at 0.3 Å.", "As the Fermi level rises through the gap, the defect's charge goes from +1 to −1. (+1/−1) lies 6.33 eV above the valence-band top and 4.71 eV below the conduction-band bottom. It takes more than one electron at once (negative U), and there the charge 0 lies 1.57 eV higher.", "Counting from the valence-band top, the study from r²SCAN's energies, in HSE06's gap of 8.6 eV, has (+1/−1) at 4.87 eV. That puts (+1/−1) 3.72 eV below HSE06's conduction-band bottom.", "At a charge of +1, it has 1 O at 0.99 Å. At a charge of −1, it has 1 B at 1.19 Å and 1 Ca at 1.89 Å, and one B atom has moved 0.7 Å towards it.", "The remaining notes are on the crystal's structure and ground state.", "The crystal lies 6 meV per atom above another structure of this formula, one from the Materials Project in space group P2_1/c."]}, "run_times": {"this_property": ["Our DFT code, r²SCAN DFPT permittivity and Born charges with their ground state (24 atoms, 60 k-points, further k-points of its own for the field's response): 16 s on 16 vCPUs (AMD EPYC).", "Our DFT code, RPA@r²SCAN dielectric matrix at one q-point with its ground state (24 atoms, 4 k-points, 808 empty bands, 150 eV screening cutoff): 20 s on 16 vCPUs (AMD EPYC).", "Our DFT code, DD-RSH-CAM single point (24 atoms, 36 k-points): 42 s on 16 vCPUs (AMD EPYC).", "Our DFT code, DD-RSH-CAM's screened stand-in single point with band energies (24 atoms, 36 k-points, bands at 2 k-points): 70 s on 16 vCPUs (AMD EPYC).", "Our DFT code, r²SCAN single point (24 atoms, 60 k-points): 12 s on 4 vCPUs (AMD EPYC).", "Our DFT code, HSE06 single point with band energies (24 atoms, 36 k-points, bands at 2 k-points): 41 s on 16 vCPUs (AMD EPYC).", "Our DFT code, r²SCAN single point with band energies (24 atoms, 147 k-points, bands at 4 k-points): 20 s on 4 vCPUs (AMD EPYC).", "Our DFT code, r²SCAN DFPT Γ-point phonons, permittivity and Born charges with their ground state (24 atoms, 60 k-points, further k-points of its own for the field's response): 46 s on 16 vCPUs (AMD EPYC).", "pydefect, finite-size charge corrections, 13 runs: 2 to 3 s each on 4 vCPUs (AMD EPYC), summing to 32 s.", "Its runs, timed or not, include those on the perfect crystal, and the semilocal search for the defect's structures."]}}